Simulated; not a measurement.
{"series": "The Σ59 (7-13)[11-2] symmetric tilt boundary in fcc crystals", "what_changes": "the crystal", "about": "These values are gathered from the members' own records, and the series may have further members that aren't given here. A pair of members is compared in the methods that have both. The methods disagree on it if two put it in opposite orders, each by more than any stated margin, and it's otherwise too close to tell if one is within that margin. Signs are counted likewise. A percentage is null where the mean size is within the margin. Agreement between methods doesn't show that they're right.", "quantities": [{"quantity": "the boundary's energy, in J/m²", "methods_and_checks": [{"for": ["Ag", "Al", "Au", "Cu", "Ir"], "about": "DFT at 0 K in the DFT code, on the lowest form that a search with potentials found, but for any that was set aside. r²SCAN relaxed it, and PBEsol and RPBE are single points, scaled to their own bulk volumes. The parted faces keep the boundary's repeat, with no larger reconstruction, and may keep part of the boundary. This sort missed its lab check, of clean boundaries in metals. The median of three of our higher-energy boundaries stood for a polycrystal. The energies were measured hot, and ours are at 0 K. Works of separation are unchecked."}, {"for": ["Co", "Ni", "Pd", "Pt"], "about": "DFT at 0 K in the DFT code, on the lowest form that a search with potentials found, but for any that was set aside. The parted faces keep the boundary's repeat, with no larger reconstruction, and may keep part of the boundary. This sort missed its lab check, of clean boundaries in metals. The median of three of our higher-energy boundaries stood for a polycrystal. The energies were measured hot, and ours are at 0 K. Works of separation are unchecked."}], "members": [{"member": "Ag", "r²SCAN": 0.581, "PBEsol": 0.701, "RPBE": 0.458}, {"member": "Al", "r²SCAN": 0.649, "PBEsol": 0.556, "RPBE": 0.488}, {"member": "Au", "note": "Few or none of the search's random starts led straight to this form, so a lower one may well exist.", "r²SCAN": 0.437, "PBEsol": 0.593, "RPBE": 0.362}, {"member": "Co"}, {"member": "Cu", "r²SCAN": 1.018, "PBEsol": 1.07, "RPBE": 0.828}, {"member": "Ir", "r²SCAN": 1.906, "PBEsol": 2.097, "RPBE": 1.744}, {"member": "Ni"}, {"member": "Pd"}, {"member": "Pt"}]}, {"quantity": "the work of separation, in J/m²", "methods_and_checks": [{"for": ["Ag", "Al", "Au", "Cu", "Ir"], "about": "DFT at 0 K in the DFT code, on the lowest form that a search with potentials found, but for any that was set aside. r²SCAN relaxed it, and PBEsol and RPBE are single points, scaled to their own bulk volumes. The parted faces keep the boundary's repeat, with no larger reconstruction, and may keep part of the boundary. This sort missed its lab check, of clean boundaries in metals. The median of three of our higher-energy boundaries stood for a polycrystal. The energies were measured hot, and ours are at 0 K. Works of separation are unchecked."}, {"for": ["Co", "Ni", "Pd", "Pt"], "about": "DFT at 0 K in the DFT code, on the lowest form that a search with potentials found, but for any that was set aside. The parted faces keep the boundary's repeat, with no larger reconstruction, and may keep part of the boundary. This sort missed its lab check, of clean boundaries in metals. The median of three of our higher-energy boundaries stood for a polycrystal. The energies were measured hot, and ours are at 0 K. Works of separation are unchecked."}], "members": [{"member": "Ag", "r²SCAN": 1.62, "PBEsol": 1.75, "RPBE": 0.91}, {"member": "Al", "r²SCAN": 1.67, "PBEsol": 1.82, "RPBE": 1.38}, {"member": "Au", "note": "Few or none of the search's random starts led straight to this form, so a lower one may well exist.", "r²SCAN": 1.74, "PBEsol": 1.96, "RPBE": 0.99}, {"member": "Co"}, {"member": "Cu", "r²SCAN": 2.79, "PBEsol": 2.93, "RPBE": 1.93}, {"member": "Ir", "r²SCAN": 4.69, "PBEsol": 4.93, "RPBE": 3.8}, {"member": "Ni"}, {"member": "Pd"}, {"member": "Pt"}]}, {"quantity": "the excess volume, in Å³/Å²", "methods_and_checks": [{"for": ["Ag", "Al", "Au", "Cu", "Ir"], "about": "DFT at 0 K in the DFT code, on the lowest form that a search with potentials found, but for any that was set aside. r²SCAN relaxed it, and PBEsol and RPBE are single points, scaled to their own bulk volumes. The parted faces keep the boundary's repeat, with no larger reconstruction, and may keep part of the boundary. This sort missed its lab check, of clean boundaries in metals. The median of three of our higher-energy boundaries stood for a polycrystal. The energies were measured hot, and ours are at 0 K. Works of separation are unchecked."}, {"for": ["Co", "Ni", "Pd", "Pt"], "about": "DFT at 0 K in the DFT code, on the lowest form that a search with potentials found, but for any that was set aside. The parted faces keep the boundary's repeat, with no larger reconstruction, and may keep part of the boundary. This sort missed its lab check, of clean boundaries in metals. The median of three of our higher-energy boundaries stood for a polycrystal. The energies were measured hot, and ours are at 0 K. Works of separation are unchecked."}], "members": [{"member": "Ag", "r²SCAN": 0.35}, {"member": "Al", "r²SCAN": 0.48}, {"member": "Au", "note": "Few or none of the search's random starts led straight to this form, so a lower one may well exist.", "r²SCAN": 0.35}, {"member": "Co"}, {"member": "Cu", "r²SCAN": 0.34}, {"member": "Ir", "r²SCAN": 0.45}, {"member": "Ni"}, {"member": "Pd"}, {"member": "Pt"}]}]}